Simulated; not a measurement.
{"formula": "AgCoF4", "space_group": "C2/m", "property": "electric field gradients and quadrupole couplings", "method": {"name": "r²SCAN+U (U = 2.3 eV on Co)", "program": "dft", "known_error": "In our tests on 74 crystals, none a known magnet or with a U, 83 quadrupole couplings lay typically 10% from the measured ones, but small ones can be far off, and in four salts with nearly degenerate d orbitals Fe's Mössbauer splittings were mostly 1.6 to 3 times too large."}, "notes": ["The gradients are for atoms at rest. Vzz is the tensor's principal value of largest size. A coupling is the size of eQVzz/h, for the isotope's tabulated quadrupole moment Q (Stone, IAEA, INDC(NDS)-0833, 2021). A site's number counts its element's sites in the structure's order.", "The gradients are those of the magnetic state, whose order, uneven filling of the orbitals or slight distortion can give a site a gradient or an asymmetry that the structure's symmetry forbids. Where it makes a site's atoms differ, the largest is given. An NQR line leaves out the hyperfine field of that order, which would split it.", "The remaining notes are on the crystal's structure and ground state.", "In our tests on five chlorides and bromides, the gap in r²SCAN with a U was up to 1.5 eV too narrow. We have tested no fluoride, whose gap may be several eV too narrow.", "r²SCAN+U can choose the wrong magnetic order, or give one to a crystal that really has none."], "caution": "The crystal's structure or ground state is in some doubt; see the notes after the results.", "values": {"sites": {"Ag": {"Vzz_1e21_V_per_m2": 7.24, "asymmetry": 0.31}, "Co": {"Vzz_1e21_V_per_m2": 18.6, "asymmetry": 0.08, "Vzz_axis": "at 15° to its shortest bond (to F)", "isotope": "59Co", "quadrupole_coupling_size_MHz": 189, "highest_NQR_line_MHz": 40.4}, "F1": {"Vzz_1e21_V_per_m2": 6.9, "asymmetry": 0.43}, "F2": {"Vzz_1e21_V_per_m2": 6.17, "asymmetry": 0.02}, "F3": {"Vzz_1e21_V_per_m2": -8.89, "asymmetry": 0.52}, "F4": {"Vzz_1e21_V_per_m2": 13.3, "asymmetry": 0.2}}}, "structure": {"cell": {"a": 11.753, "b": 3.894, "c": 8.283, "beta": 120.92}, "sites": [["Ag", "4i", 0.1544, -0.5, 0.11], ["Co", "4i", -0.0072, 0, 0.6804], ["F", "4i", 0.1439, 0, 0.2767], ["F", "4i", 0.1378, 0, 0.9327], ["F", "4i", 0.1207, 0, 0.601], ["F", "4i", 0.5055, 0, 0.3097]], "relaxed_in": "r²SCAN+U (U = 2.3 eV on Co)", "starting_structure": "a calculated one from the Alexandria database"}, "ground_state": {"method": "r²SCAN+U", "program": "dft", "energy_above_hull_meV_per_atom": 29, "magnetic_order": "antiferromagnetic"}, "notes_on_the_results": {"notes": ["By Löwdin's projections, Co's d orbitals hold 6.73 electrons, and dxy + dx²−y² − (dxz + dyz)/2 − dz² is +0.73, with z along the axis of Vzz. These counts move charge from anions to cations, so they compare only between sites with like neighbours, and to about 0.03 electron. A positive imbalance makes Vzz more positive, but uneven p orbitals, which aren't counted, often outweigh it.", "The remaining notes are on the crystal's structure and ground state.", "The crystal's relaxation moved far from the starting structure.", "The crystal lies 29 meV per atom above another structure of this formula, one built by analogy with a form of AgPdF₄, in space group P2_1/c.", "The electrons with a U may settle in several states, and this is the lowest that a search found in this cell."]}, "run_times": {"this_property": ["r²SCAN+U single point with electric field gradients (24 atoms, 120 k-points, spin-polarised): 45 s on 16 vCPUs (AMD EPYC).", "r²SCAN+U single point (24 atoms, 120 k-points, spin-polarised): 73 s on 16 vCPUs (AMD EPYC).", "Together these used 31 vCPU-minutes."]}}